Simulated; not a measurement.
{"formula": "Pd7InBi2Sb2", "space_group": "C2/m", "property": "relaxed structure and formation energy", "method": {"name": "r²SCAN", "program": "our DFT code", "known_error": "On compounds other than oxides and halides in our tests, it missed measured formation enthalpies by 0.06 eV per atom and volumes by 1.6% on average. Its competing phases and elements may have used any of our builds. Put on one zero, their energies agreed within 0.13 meV per atom in nine of ten, but about one magnetic run in fifty ended in another state."}, "notes": ["A learned potential took the relaxation's first steps, and DFT finished it. No distortion of lower symmetry was looked for, except any that an order of spins or orbitals brings, so the crystal may be unstable against one.", "The values with spin–orbit coupling rest on a further run, with no atom moved. All the others leave it out. In our tests on six compounds, our DFT code and VASP differed by 0.01 eV per atom on average in the coupling's effect on the formation energy.", "The hull is built from a list of measured and predicted phases of these elements, in the same method. Most of those were relaxed by a learned potential and then loosely by DFT, which in a few left the potential's cell as it was.", "In our tests the cohesive energies of 22 transition metals missed by 0.4 eV per atom on average, and a compound carries its elements' errors in proportion.", "Without spin–orbit coupling, which lowers free atoms of Tl, Pb, Bi and Po, the cohesive energy is too high.", "The states at the Fermi level are averaged over about 0.1 eV.", "A label such as Pd1 counts that element's sites, in the structure's order.", "Our list of phases has no other structure of this formula, so none was compared."], "structure": {"cell": {"a": 5.722, "b": 5.73, "c": 15.166, "beta": 96.35}, "sites": [["Pd", "2a", 0, 0, 0], ["Pd", "4i", 0.1329, 0, 0.4177], ["Pd", "8j", 0.2112, 0.2501, 0.868], ["In", "2b", 0, 0.5, 0], ["Bi", "4i", 0.3666, 0, 0.59], ["Sb", "4i", 0.0712, 0, 0.2427]], "relaxed_in": "r²SCAN", "before_relaxation": {"source": "a calculated one from the Alexandria database", "space_group": "C2/m", "cell": {"a": 5.763, "b": 5.79, "c": 15.172, "beta": 96.34}, "sites": [["Pd", "2a", 0, 0, 0], ["Pd", "4i", 0.1335, 0, 0.4211], ["Pd", "8j", 0.2108, 0.2501, 0.8662], ["In", "2b", 0, 0.5, 0], ["Bi", "4i", 0.3697, 0, 0.5941], ["Sb", "4i", 0.0714, 0, 0.245]]}}, "values": {"formation_energy_eV_per_atom": -0.358, "energy_above_hull_meV_per_atom": 72, "cohesive_energy_eV_per_atom": 3.75, "band_gap_eV": 0.0, "states_at_fermi_level_per_eV_per_atom": 0.39, "unenhanced_sommerfeld_coefficient_mJ_per_K2_per_mol_of_atoms": 0.91, "density_g_per_cm3": 10.22, "volume_Å3_per_atom": 20.59, "magnetic_order": "none", "formation_energy_with_spin_orbit_eV_per_atom": -0.344, "band_gap_with_spin_orbit_eV": 0.0, "states_at_fermi_level_with_spin_orbit_per_eV_per_atom": 0.36, "dimensions_of_bonding": 3, "is_polar": false, "nearest_neighbours_Å": {"Pd–Sb": 2.62, "Pd–Bi": 2.8, "Pd–In": 2.84, "Pd–Pd": 2.84}, "neighbours": {"Pd1": "8 Pd at 2.84 Å and 4 In at 2.86 Å [cuboctahedron]", "Pd2": "1 Sb at 2.64 Å, 5 Bi at 2.80 to 2.88 Å and 1 Pd at 3.06 Å", "Pd3": "2 Sb at 2.62 Å, 2 In at 2.84 Å and 6 Pd (2 at 2.84, 3 at 2.86 and 1 at 2.87 Å)", "In": "12 Pd (8 at 2.84 and 4 at 2.86 Å) [cuboctahedron]", "Bi": "5 Pd at 2.80 to 2.88 Å and 1 Bi at 3.27 Å", "Sb": "5 Pd (4 at 2.62 and 1 at 2.64 Å)"}, "shortest_distances_of_other_pairs_Å": {"Bi–Sb": 3.76}, "lowest_mixture_of_other_formulas": [{"formula": "Pd5InSb", "space_group": "P4/mmm", "share_of_atoms": 0.355, "formation_energy_eV_per_atom": -0.512, "structure_is_by_analogy": true}, {"formula": "Pd3Bi2Sb", "space_group": "Cmcm", "share_of_atoms": 0.304, "formation_energy_eV_per_atom": -0.345, "structure_is_from": "Alexandria"}, {"formula": "Pd2BiSb", "space_group": "Pbcm", "share_of_atoms": 0.261, "formation_energy_eV_per_atom": -0.368, "structure_is_from": "Alexandria"}, {"formula": "Pd13In9", "space_group": "P-3m1", "share_of_atoms": 0.08, "formation_energy_eV_per_atom": -0.588, "structure_is_by_analogy": true}], "energy_above_that_mixture_meV_per_atom": 72}, "notes_on_the_results": {"notes": ["The formation energy is relative to fcc Pd (ferromagnetic in r²SCAN, unlike the real metal; the moments lower that metal by about 10 meV per Pd atom), tetragonal In, rhombohedral Bi and rhombohedral Sb.", "No lower state came from starting with parallel spins."]}, "run_times": {"relaxation_and_ground_state": ["The learned potential PET-MAD, first guess at the structure, which DFT may not use (12 atoms): 14 s on 4 vCPUs (AMD EPYC).", "Our DFT code, r²SCAN single point, 2 runs (12 atoms): 31 s (144 k-points, light settings) and 44 s (48 k-points, spin-polarised) on 4 vCPUs (Intel Xeon).", "Our DFT code, r²SCAN single point, 3 runs (12 atoms): from 6 s (144 k-points, spin-polarised, light settings) to 32 s (405 k-points) on 16 vCPUs, summing to 47 s.", "Our DFT code, r²SCAN relaxation, 2 runs (12 atoms): 12 s (192 k-points, 6 steps) and 20 s (405 k-points, 5 steps) on 16 vCPUs (AMD EPYC).", "Our DFT code, r²SCAN single point with band energies (12 atoms, 192 k-points, bands at 282 k-points): 42 s on 16 vCPUs (Intel Xeon).", "Our DFT code, r²SCAN single point with density of states (12 atoms, 98 k-points, 784-point k-mesh for the density of states): 9 s on 16 vCPUs (AMD EPYC).", "Our DFT code, r²SCAN+SOC single point with density of states (12 atoms, 98 k-points, 784-point k-mesh for the density of states): 37 s on 16 vCPUs (AMD EPYC).", "Together these used 50 vCPU-minutes."]}}